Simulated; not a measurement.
{"formula": "PbZrO3", "space_group": "Pbam", "property": "a dopant's or impurity's charge states, levels and formation energy", "of": {"defect": "Bi on Pb's site", "site": ["Pb", "4h", 0.1936, 0.1242, 0.5]}, "series": ["Guests on Pb's site in PbZrO3 (Pbam)", "Bi on Pb's site in different crystals"], "results": {"r²SCAN": {"method": {"name": "r²SCAN supercell at one k-point, searched from several starting structures in PBEsol, corrected for its size, and set against HSE06's band edges, with the energies of the states that are stable or nearly so from a larger supercell of 160 atoms", "program": "VASP 6.6.1 for the supercells and the alignment of the band edges, and our DFT code for the host's permittivities, gap in HSE06 and competing phases, with our own scripts for the search, the relaxations and the size correction", "known_error": "As it's run here, 16 levels of single donors were 0.12 eV from measured ones on average, or 39% of their mean depth. It gave no value for 4 more, which may be the harder ones. The tests of the method as it's run here weren't blind: the calculation, and our rules for which values count, were refined after results on those cases had been seen, though nothing was fitted to them. With earlier builds and no larger supercell, a blind test missed our pass mark on 20 donors, whose depths were 0.15 eV from measured ones on average (75% of the mean depth). Formation energies were checked only for 8 interstitial 3d metals in Si, and were 0.43 eV (16%) from measured ones on average, and mostly too low.", "formation_energies": "They are VASP's, all raised by 0.03 eV, which is our DFT code's difference from it on single points at a charge of +1, each with its own elements. That is because VASP's PAW files here are lighter."}, "values": {"host_band_gap_in_HSE06_eV": 3.85, "stable_charges": null, "transition_levels": [{"charges": "+3/+1", "above_valence_band_eV": 0.3, "below_conduction_band_eV": 3.55}, {"charges": "+1/-4", "above_valence_band_eV": null, "below_conduction_band_eV": null}, {"charges": "-4/-5", "above_valence_band_eV": null, "below_conduction_band_eV": null}], "formation_energy_with_fermi_level_at_valence_band_top_eV": {"+3": -2.54, "+1": -1.93, "-1": 4.61, "-2": 8.07, "-3": 11.28, "-4": null, "-5": 17.52}, "formation_energy_with_fermi_level_in_mid_gap_eV": 0.0, "growth_for_these_energies": {"favours_the_defect": "most", "chemical_potentials_from_elements_at_0_K_eV": {"Bi": 0.0, "Pb": -0.35}, "in_equilibrium_with": ["the phases into which the crystal would decompose, in its place", "elemental Bi", "solid PbO from the Materials Project", "solid Bi₂O₃ from the Materials Project"]}, "unpaired_electrons": {"+3": 0, "+1": 0, "-4": 1, "-5": 0}}, "bader_charges": {"method": "Bader's partition of r²SCAN's density in our DFT code, on VASP's structures and spins, in units of e. They are usually much smaller than formal charges.", "by_the_cell's_charge": {"+3": {"guest": 1.94, "atom_that_it_replaces": 1.38, "nearest_neighbours": [{"element": "O", "count": 5, "mean_charge": -1.33, "in_the_perfect_crystal": -1.35}]}, "+1": {"guest": 1.93, "atom_that_it_replaces": 1.38, "nearest_neighbours": [{"element": "O", "count": 6, "mean_charge": -1.34, "in_the_perfect_crystal": -1.35}]}, "−5": {"guest": -0.82, "atom_that_it_replaces": 1.38, "nearest_neighbours": [{"element": "Pb", "count": 1, "mean_charge": 0.84, "in_the_perfect_crystal": 1.38}, {"element": "Zr", "count": 4, "mean_charge": 2.51, "in_the_perfect_crystal": 2.67}, {"element": "O", "count": 12, "mean_charge": -1.36, "in_the_perfect_crystal": -1.35}]}}}, "second_code": {"method": "Our DFT code repeated the stable states in r²SCAN as single points on VASP's structures and spins, with its own PAW files and its own energies of the elements. It then searched each for a lower electronic state, with the spin free and the atoms held. The structures, the band edges, any change in a larger supercell and any hydrogen-like estimate are taken from the first calculation, so those aren't checked.", "levels_above_valence_band": {"(+3/+1)": {"VASP_eV": 0.3, "dft_eV": 0.33, "difference_as_percent_of_the_gap": 0.7}}, "formation_energy_from_the_elements_in_mid_gap": {"VASP_eV": 0.32, "dft_eV": 0.35, "difference_as_percent": 9.6}, "search_by_charge": {"+3": "It found no state more than 0.05 eV lower.", "+1": "It found no state more than 0.05 eV lower.", "−5": "It found no state more than 0.05 eV lower."}}}, "HSE06": {"method": {"name": "HSE06 supercell at one k-point, with the atoms relaxed from where r²SCAN left them after a search in PBEsol, and corrected for its size, with r²SCAN's changes of energy in a larger supercell of 160 atoms", "program": "Our DFT code, after the semilocal runs in VASP 6.6.1, with our own scripts for the search, the relaxations and the size correction", "known_error": "As it's run here, 19 levels of single donors were 0.10 eV from measured ones on average, or 32% of their mean depth. It gave no value for 1 more, which may be the harder ones. The tests of the method as it's run here weren't blind: the calculation, and our rules for which values count, were refined after results on those cases had been seen, though nothing was fitted to them. With an earlier build of VASP, no larger supercell and the atoms held, a blind test missed our pass mark on 20 donors, whose depths were 0.13 eV from measured ones on average (59% of the mean depth)."}, "values": {"host_band_gap_eV": 3.93, "stable_charges": null, "transition_levels": [{"charges": "+3/+1", "above_valence_band_eV": 0.27, "below_conduction_band_eV": 3.66}, {"charges": "+1/-5", "above_valence_band_eV": null, "below_conduction_band_eV": null}]}}, "DD-RSH-CAM": {"method": {"name": "DD-RSH-CAM supercell at one k-point, with the atoms relaxed from where r²SCAN left them after a search in PBEsol, and corrected for its size, with r²SCAN's changes of energy in a larger supercell of 160 atoms", "program": "Our DFT code, after the semilocal runs in VASP 6.6.1, with our own scripts for the search, the relaxations and the size correction", "known_error": "As it's run here, 20 levels of single donors were 0.15 eV from measured ones on average, or 50% of their mean depth, and mostly too deep. The tests of the method as it's run here weren't blind: the calculation, and our rules for which values count, were refined after results on those cases had been seen, though nothing was fitted to them. With an earlier build of VASP, no larger supercell and the atoms held, a blind test missed our pass mark on 17 donors, whose depths were 0.19 eV from measured ones on average (79% of the mean depth)."}, "values": {"stable_charges": null, "transition_levels": null}}}, "agreement": "This defect has no settled list of stable charges in r²SCAN, HSE06 or DD-RSH-CAM, so the functionals aren't compared on those, or on whether it has donor or acceptor levels. The one level that can be compared is (+3/+1): r²SCAN and HSE06 put it 8% and 7% of the way up their gaps, and differ by 1% of the gap. Levels that aren't settled in r²SCAN, HSE06 and DD-RSH-CAM are left out of this comparison, and may differ more. These results aren't independent: the hybrids start from r²SCAN's structures and spins, or from each other's, and try no other charge, and r²SCAN takes HSE06's band edges.", "formation_energy_from_the_elements_in_mid_gap": {"about": "The guest comes from its element at 0 K, and any atom that it replaces returns to its own, so no compound limits their chemical potentials. The Fermi level is in the middle of HSE06's gap, and each method has its own lowest charge there. The elements have r²SCAN's structures and magnetic orders in each method, but for weak moments and moves worth under 0.05 eV, and any change that r²SCAN found in a larger supercell is added in each. Unless it's noted otherwise, the r²SCAN and rev-vdW-DF2 values are VASP's, shifted by our DFT code's difference from it on single points in r²SCAN. The HSE06 value comes from the same code and supercells as its levels, with no dispersion forces. The rev-vdW-DF2 value comes from single points in VASP on r²SCAN's structures and spins, at each charge within 0.5 eV of the lowest in r²SCAN. HSE06's and rev-vdW-DF2's formation energies haven't been checked against measurements.", "r²SCAN": {"program": "VASP, shifted towards our DFT code", "charge": 1, "energy_eV": 0.35}, "HSE06": {"program": "our DFT code", "charge": 1, "energy_eV": 0.28, "by_charge_with_fermi_level_at_valence_band_top_eV": {"+3": -2.21, "+1": -1.68}}, "rev-vdW-DF2": {"program": "VASP, shifted towards our DFT code", "charge": 1, "energy_eV": 0.31}, "agreement": {"on_the_sign": "they agree", "spread_eV": 0.07, "spread_as_percent_of_the_mean_size": 22}}, "explaining_quantities": {"about": "These are for the first supercell, and the charges that came out stable, except those whose energy is only an estimate. Each functional relaxes from the last one's structure, and stops once it's predicted to gain under 8 meV more (16 in r²SCAN, after its first step), so distances may be a few hundredths of an Å off its own minimum, or still the last one's. One k-point can split bonds that should be equal, by as much as 6% for a soft centre in a narrow gap, and so a splitting of that size doesn't show a real distortion. A guest's move off its site may be false too. Orbitals are Kohn–Sham ones at the supercell's one k-point, which misses the band edges, and count from that functional's own valence-band top with no correction for the cell's charge, so they aren't transition levels. The nearest atoms needn't all be bonded.", "host_band_edges_on_r²SCAN's_structure_with_the_mean_potentials_aligned": {"r²SCAN": {"valence_band_top_eV": 0.0, "conduction_band_bottom_eV": 3.27}, "HSE06": {"valence_band_top_eV": -0.44, "conduction_band_bottom_eV": 3.41}}, "host_static_permittivity_in_r²SCAN_principal_values": [45.6, 101.4, 156.6], "r²SCAN": {"moments_and_shares": "within VASP's atomic spheres", "nearest_atoms_of_the_replaced_atom_Å": {"O": [2.51, 2.51, 2.51, 2.65, 2.83, 2.83, 3.01, 3.01]}, "by_charge": {"+3": {"is_settled": false, "nearest_atoms_Å": {"O": [2.25, 2.26, 2.4, 2.4, 2.46, 3.13, 3.2, 3.22]}, "guest_off_its_site_Å": 0.61, "largest_move_of_a_host_atom_Å": 0.63, "the_cell's_moment_μB": 0, "highest_filled_orbital": {"eV": -0.19, "percent_on_the_guest": 1}, "lowest_empty_orbital": {"eV": 1.29, "percent_on_the_guest": 0}}, "+1": {"is_settled": false, "nearest_atoms_Å": {"O": [2.21, 2.29, 2.31, 2.58, 2.59, 2.65, 3.1, 3.15]}, "guest_off_its_site_Å": 0.22, "largest_move_of_a_host_atom_Å": 0.15, "the_cell's_moment_μB": 0, "highest_filled_orbital": {"eV": -0.26, "percent_on_the_guest": 0}, "lowest_empty_orbital": {"eV": 3.77, "percent_on_the_guest": 24}}, "-5": {"is_settled": false, "nearest_atoms_Å": {"O": [3.07, 3.07, 3.11, 3.11, 3.4, 3.4, 3.41], "Zr": [3.09, 3.09, 3.1, 3.1], "Pb": [3.25]}, "guest_off_its_site_Å": 0.98, "largest_move_of_a_host_atom_Å": 1.12, "the_cell's_moment_μB": 0, "highest_filled_orbital": {"eV": 1.92, "percent_on_the_guest": 51}, "lowest_empty_orbital": {"eV": 3.71, "percent_on_the_guest": 3}}}}, "HSE06": {"moments_and_shares": "Hirshfeld's and Voronoi's, in our DFT code", "nearest_atoms_of_the_replaced_atom_Å": {"O": [2.46, 2.5, 2.5, 2.69, 2.81, 2.81, 3.04, 3.04]}, "by_charge": {"+3": {"is_settled": false, "nearest_atoms_Å": {"O": [2.21, 2.22, 2.32, 2.44, 2.51, 3.24], "Zr": [3.22, 3.23]}, "guest_off_its_site_Å": 0.65, "largest_move_of_a_host_atom_Å": 0.66, "the_cell's_moment_μB": 0, "highest_filled_orbital": {"eV": -0.24, "percent_on_the_guest": 1}, "lowest_empty_orbital": {"eV": 2.19, "percent_on_the_guest": 0}}, "+1": {"is_settled": false, "nearest_atoms_Å": {"O": [2.18, 2.28, 2.3, 2.58, 2.65, 2.65, 3.15, 3.2]}, "guest_off_its_site_Å": 0.22, "largest_move_of_a_host_atom_Å": 0.15, "the_cell's_moment_μB": 0, "highest_filled_orbital": {"eV": -0.32, "percent_on_the_guest": 0}, "lowest_empty_orbital": {"eV": 4.44, "percent_on_the_guest": 13}}, "-5": {"is_settled": false, "nearest_atoms_Å": {"O": [3.04, 3.04, 3.07, 3.07, 3.38, 3.38, 3.41], "Zr": [3.05, 3.06, 3.08, 3.09], "Pb": [3.18]}, "guest_off_its_site_Å": 1.06, "largest_move_of_a_host_atom_Å": 1.11, "the_cell's_moment_μB": 0, "highest_filled_orbital": {"eV": 2.09, "percent_on_the_guest": 41}, "lowest_empty_orbital": {"eV": 4.4, "percent_on_the_guest": 2}}}}}, "structure": {"host": {"relaxed_in": "r²SCAN", "relaxed_by": "our DFT code", "cell": {"a": 5.916, "b": 11.826, "c": 8.22}, "sites": [["Pb", "4g", 0.2027, 0.1301, 0], ["Pb", "4h", 0.1936, 0.1242, 0.5], ["Zr", "8i", 0.2397, 0.3762, 0.2504], ["O", "4e", 0, 0, 0.2963], ["O", "4f", 0, 0.5, 0.2687], ["O", "4g", 0.1987, 0.9032, 0], ["O", "4h", 0.2235, 0.8446, 0.5], ["O", "8i", 0.0328, 0.2382, 0.2205]], "starting_structure": "a measured one from the Crystallography Open Database"}, "defect_in_r²SCAN": {"supercell_vectors_Å": [[-5.916, 0.0, 8.22], [5.916, 0.0, 8.22], [0.0, 11.826, 0.0]], "the_16_nearest_atoms_from_the_guest_by_charge_Å": {"+3, not settled": [["O", -1.4, -0.76, -1.59], ["O", -1.48, -0.81, 1.5], ["O", 1.35, -0.8, 1.82], ["O", -0.01, -2.4, -0.01], ["O", 1.43, -0.86, -1.8], ["O", 0.25, 3.12, -0.02], ["O", 3.08, 0.9, 0.0], ["O", -2.89, 1.43, -0.04], ["Zr", 0.08, -2.49, 2.08], ["Zr", 0.1, -2.47, -2.12], ["O", -1.25, 1.88, 2.42], ["O", -1.39, 2.02, -2.45], ["O", 1.65, 2.13, -2.33], ["O", 1.7, 2.2, 2.28], ["Zr", 2.94, 0.52, 2.06], ["Zr", 2.95, 0.54, -2.06]], "+1, not settled": [["O", -2.18, 0.37, 0.02], ["O", -0.9, -1.44, -1.54], ["O", -0.89, -1.44, 1.58], ["O", -0.69, 1.24, -2.16], ["O", 0.69, 2.49, 0.02], ["O", -0.7, 1.26, 2.23], ["O", 1.99, -1.47, -1.87], ["O", 2.0, -1.48, 1.92], ["Zr", -2.51, -0.04, -2.08], ["Zr", -2.5, -0.04, 2.12], ["O", 0.4, -3.37, 0.02], ["O", 2.24, 1.61, -2.28], ["O", 2.23, 1.6, 2.32], ["Zr", 0.5, 2.94, -2.03], ["Zr", 0.49, 2.94, 2.07], ["Zr", 0.61, -2.98, -2.02]], "-5, not settled": [["O", -1.13, 2.85, 0.0], ["O", 3.06, -0.23, 0.0], ["Zr", -0.49, 2.31, 2.0], ["Zr", -0.49, 2.31, -2.0], ["Zr", 2.33, -0.55, 1.97], ["Zr", 2.33, -0.55, -1.97], ["O", 1.15, 1.03, -2.7], ["O", 1.15, 1.02, 2.71], ["Pb", 2.22, 2.37, 0.0], ["O", -2.05, 1.04, 2.51], ["O", -2.04, 1.04, -2.52], ["O", 1.28, -2.33, 2.13], ["O", 1.28, -2.32, -2.14], ["O", -1.98, -2.07, -1.88], ["O", -1.99, -2.07, 1.89], ["O", -3.52, -0.33, 0.0]]}}}, "notes": {"on all the methods": ["The perfect crystal gains by a distortion that a defect or a carrier set off in another calculation, so it is probably unstable at 0 K. These numbers count from the undistorted form, and a state whose cell has taken up that distortion comes out too low.", "Charges from +3 to −5 were calculated, in a supercell of 80 atoms whose images lie 10.1 Å apart. There, at one mean-value k-point, away from Γ, VASP relaxed 182 defect structures with PBEsol, and then, with r²SCAN, the best at each charge that the defect held. A relaxation stops, often at its first step in the second functional, once it is predicted to gain under 4 meV more in the first or 8 meV in the second (16 after its first step), and that gain is counted. One that runs out of steps may have up to 50 meV left. The size correction (after Kumagai and Oba) uses a static permittivity of 46 to 157 by axis. Of the structures in PBEsol, 72 began from random distortions on the reported site, at charges of +3, +1, 0, −1, −2, −3, −4 and −5, and 18 of these came to no usable end. Where PBEsol left other forms near the best there, the lowest few were relaxed in r²SCAN too. Last, twelve in PBEsol began from the best structure of a nearby charge. That stage, with its finds carried to nearby charges, lowered the first supercell's own state by 0.96 eV at +3, 0.06 eV at −2 and 0.07 eV at −3. Since the first supercell's size can decide between close structures, three more of them, at charges of +3, −1 and −5, were relaxed in r²SCAN in a larger one too. No clearly lower state came of that. Each of two sites of Pb had its own search through the charges. The numbers here are for the site Pb2, on which the defect costs least in r²SCAN, to within 0.05 eV, at a charge of 0.", "An element's sites are numbered in the order in which the structure lists them.", "Every value leaves out spin–orbit coupling, which in r²SCAN narrows the host's gap by 0.29 eV (9%).", "The host was relaxed with its symmetry kept. On a coarser k-mesh that both codes took, VASP's gap with the supercell's PAW files differs from our DFT code's in HSE06 by +0.016 eV (+0.4%), and in DD-RSH-CAM by +0.048 eV (+1.1%). The conduction-band bottom is set by our DFT code's gap, so depths below it from VASP's cells would change by as much against VASP's own.", "DD-RSH-CAM's share of exact exchange comes from the electronic permittivity in r²SCAN, and wasn't made self-consistent. Fitted to the screening in the random-phase approximation on r²SCAN's bands, its inverse range is 1.36 Å⁻¹.", "The search can still miss a lower structure. In 91 settled defects of a random sample, twelve further random starting structures at each charge that they held lowered the least energy at some Fermi level by over 0.1 eV in 11, in r²SCAN's first supercell. The median of those falls was 0.4 eV (17% of the gap), and the largest 1.9 eV. Counting unstable charges too, 27 of 424 states fell by over 0.1 eV. This record's values include no such further random structures.", "At a charge of −2 and −3, the stage with random starts replaced the search's earlier state, for a gain of under 0.5 eV. That earlier state didn't go on to any larger supercell or hybrid, where it could be the lower. ", "To scale any error here, 0.1 eV is 2.6% of this crystal's gap in HSE06. The tests and other runs of ours that the methods' notes cite mostly used earlier builds of the programs."], "on r²SCAN": ["Aligned by the mean electrostatic potential, HSE06's valence-band top lies 0.45 eV below r²SCAN's, and its conduction-band bottom 0.14 eV above r²SCAN's, whose gap is 3.27 eV with the supercell's settings. Unless it is said below, a deep level stays put while those edges move, so its depth changes by that edge's shift.", "With r²SCAN, VASP also relaxed the states that are stable or nearly so in a larger supercell, of 160 atoms whose images lie 14.4 Å apart, and corrected them likewise. That changed their energies by +0.10 eV at +3, −0.02 eV at +1, +0.09 eV at 0, +0.09 eV at 0 with the electron trapped, +0.12 eV at −1, +0.16 eV at −2, +0.24 eV at −3, +0.17 eV at −4 and +0.24 eV at −5. The results include those changes, while the structures and the relaxation that follows a capture are the first cell's. Any other charge takes the change of the nearest one that was repeated without a trapped carrier. Counting from the valence-band top, the first cell alone gave (+3/+1) at 0.37 eV; (+1/0) at 3.14 eV; (0/−5) at 3.21 eV. Not all of that is settled.", "The level (+3/+1) takes more than one electron at once, and there the charge +2 lies at most 0.30 eV higher (which is what a free hole adds to the charge of +1), so the size of any negative U isn't known.", "At a charge of +1, it has 8 O at 2.21 to 3.15 Å, where Pb had 8 O at 2.49 to 3.01 Å. At a charge of +3, it has 5 O at 2.25 to 2.46 Å, where Pb had 8 O at 2.49 to 3.01 Å (of which 4 O are now 3.13 to 3.46 Å away), and lies 0.6 Å off the site. At a charge of −5, it has 12 O at 3.07 to 3.72 Å, 4 Zr at 3.10 Å and 1 Pb at 3.25 Å, where Pb had 9 O at 2.49 to 3.31 Å, and lies 1.0 Å off the site, and one O atom has moved 1.1 Å away from the defect's site.", "At a charge of −1 it or the atoms near it can rearrange, but the best such structure that was found misses being stable by 0.06 eV where it comes nearest: it has 5 O at 2.36 to 2.84 Å, where Pb had 8 O at 2.49 to 3.01 Å (of which 3 O are now 3.28 to 3.52 Å away), and one O atom has moved 1.1 Å away from the defect's site.", "These energies put the crystal 34 meV per atom above its competing phases of other formulas, so it is taken as level with them, which narrows the chemical potentials' range or fixes them.", "The following capture's numbers are only for information, and aren't settled, since the energy of one of its two charges isn't. At a charge of −5 the defect can capture a hole from the valence-band top, which frees 2.97 eV. The atoms then move, by 3.4 amu^½ Å in mass-weighted distance, and give 0.74 eV to phonons, so the emission peaks at 2.22 eV. Of that relaxation, 0.30 eV is the correction for the cell's size, mostly for the ions' polarisation beyond it. The motion and its forces are only those within the cell. By the forces that set off that motion, the phonons' mean energy is 47 meV, and so the Huang–Rhys factor is 16. That makes the band 0.44 eV wide at half its height in the cold, and 0.52 eV at 300 K. The two states' parabolas cross 1.7 eV up, which is the classical barrier to capture without light. Any error in HSE06's gap passes into these energies. This capture is at the level (−4/−5), 2.97 eV above the valence-band top and 0.89 eV below the conduction-band bottom. That isn't among the levels above, since the state at a charge of −4 misses being stable by 0.27 eV where it comes nearest. In that state, with one unpaired electron and 60% of the atoms' spin on one Bi, it has 11 O at 2.91 to 3.43 Å, 4 Zr at 3.11 to 3.22 Å and 1 Pb at 3.29 Å, where Pb had 8 O at 2.49 to 3.01 Å, and lies 0.9 Å off the site, and one O atom has moved 1.1 Å away from the defect's site.", "At a charge of −4 and −5 at least one starting structure didn't settle, or moved atoms too far out for this cell, and is left out. Spin–orbit coupling is left out, and could move a level in the 6p shell of Bi by half an eV or more, though hardly one in its 6s shell. At a charge of −4 the search's last stage found a form 0.2 eV lower in PBEsol. It isn't counted, since it moved atoms too far out for this cell, may have distorted the crystal as a whole, or didn't settle in r²SCAN, so such a state isn't ruled out, and the energy and levels at that charge may be off by as much. At a charge of −5 the correction for the cell's size is 0.4 eV. It takes the charge as a point, and hasn't been tested here at so high a charge, so what rests on that state is less sure than usual. The search stops at a charge of −5, though the defect may have room for more electrons. So a level may be missing, and the formation energy too high where the Fermi level is high.", "The levels on the other site are only for information, and are from r²SCAN's energies in the first supercell, counted from HSE06's valence-band top. On Pb1 it costs 0.04 eV more in mid-gap, and has (+1/0) at 3.15 eV; (0/−5) at 3.18 eV.", "At a charge of −4 a lower form was found that couldn't be counted, so its energy and levels aren't settled.", "These numbers aren't settled, and are only for information. The charges that came out stable are +3, +1 and −5. With the Fermi level at the valence-band top, the formation energy came out at 14.55 eV at a charge of −4. Counted from the valence-band top, the runs put the level (+1/−5) at 3.24 eV.", "With the Fermi level at the valence-band top, the formation energy is 1.32 eV at a charge of 0. By these runs that charge is never stable.", "O₂ is taken as no richer than at 1000 K and 1 bar, and all else is at 0 K. With the Fermi level less than 1.93 eV above the valence-band top, or less than 0.35 eV below the conduction-band bottom, its energy is below zero, so it would form until it had pushed the Fermi level back.", "The level (+3/+1) lies inside r²SCAN's own valence band, and would leave the gap if it moved with that edge to HSE06's. By this method, the last hole at a charge of +3 is bound hardly more deeply, if at all, than one that traps itself in the perfect crystal, which gains perhaps 0.29 eV with its self-interaction avoided. So it may belong or pass to the host, and that charge may not be stable. In such a compound of Pb, HSE06's gap may be too wide as well as too narrow, and the levels' depths err with it. The edges' error also passes into the formation energies of charged states, and of those with a shallow or localised carrier.", "The chemical potentials rest on energies at 0 K in r²SCAN, by our DFT code, of the elements, the host and any competing phases, each relaxed within its symmetry and searched for lower magnetic states in small cells. Those phases were picked from lists of known and predicted crystals by earlier calculations and learned potentials' estimates, so one may have been missed. Unmeasured cells that seem to be only the host with a little of the guest weren't counted.", "Between the charges +3 and +1 this Bi's Bader charge changes by only 0.01 e, so the carriers that make that difference probably lie mostly on the host's atoms.", "Only the nearest neighbours are listed, so longer bonds may be left out."], "on HSE06": ["Our DFT code then relaxed the perfect cell and nine of the defect's structures in HSE06, on the same lattice. The perfect cell's atoms moved by up to 0.05 Å, which gained 0.08 eV, and the defect's structures were given the same moves beforehand. The valence-band top and the gap of 3.92 eV are HSE06's by our DFT code for the crystal's own cell, whose atoms were relaxed likewise, but on a k-mesh and with its symmetry kept. That widened the gap by 0.07 eV.", "The study in r²SCAN has these doubts. At a charge of −4 a lower form was found that couldn't be counted, so its energy and levels aren't settled. The hybrid started only from its structures, so a level beside a charge of −4 isn't settled here either.", "At each structure's end our DFT code searched for a lower electronic state, with the net spin free. The atoms were held in that search, so it can miss a state that is lower only once they have moved. For the states that count it found none more than 0.03 eV lower.", "With r²SCAN, VASP also relaxed the states that are stable or nearly so in a larger supercell, of 160 atoms whose images lie 14.4 Å apart, and corrected them likewise. That changed their energies by +0.10 eV at +3, −0.02 eV at +1, +0.09 eV at 0, +0.12 eV at −1, +0.16 eV at −2, +0.24 eV at −3, +0.17 eV at −4 and +0.24 eV at −5. HSE06 wasn't run in that cell, and its energies at those charges are given the same changes. Any other charge takes the change of the nearest one that was repeated without a trapped carrier. Where its own electron is spread and not trapped, that state takes the change of the one without it.", "As the Fermi level rises through the gap, the defect's charge seems to go from +3 to +1, then −5. (+3/+1) lies 0.27 eV above the valence-band top and 3.66 eV below the conduction-band bottom. It takes more than one electron at once, and there the charge +2 lies at most 0.27 eV higher (which is what a free hole adds to the charge of +1), so the size of any negative U isn't known. (+1/−5) isn't settled, and came out 3.26 eV above the valence-band top and 0.66 eV below the conduction-band bottom. It takes more than one electron at once (negative U), and there the charge 0 lies 0.38 eV higher, −1 lies 0.12 eV higher, −2 lies 0.10 eV higher, −3 lies 0.09 eV higher and −4 lies 0.32 eV higher.", "Counting from the valence-band top, the study from r²SCAN's energies, in HSE06's gap of 3.85 eV on r²SCAN's structure, has (+3/+1) at 0.30 eV; (+1/−5) at 3.24 eV. Not all of that study's levels are settled.", "At a charge of +1, it has 6 O at 2.18 to 2.65 Å, where Pb had 6 O at 2.45 to 2.80 Å. At a charge of +3, it has 5 O at 2.21 to 2.51 Å, where Pb had 6 O at 2.45 to 2.80 Å (of which 4 O are now 3.24 to 3.46 Å away), and lies 0.7 Å off the site. At a charge of −5, it has 11 O at 3.04 to 3.55 Å, 4 Zr at 3.05 to 3.09 Å and 1 Pb at 3.18 Å, where Pb had 8 O at 2.45 to 3.05 Å, and lies 1.1 Å off the site, and one O atom has moved 1.1 Å away from the defect's site.", "At a charge of −3 it can rearrange, but the best such structure that was found misses being stable by 0.09 eV where it comes nearest: it has 2 O at 2.41 to 2.92 Å, where Pb had 6 O at 2.45 to 2.80 Å (of which 5 O are now 3.26 to 3.46 Å away), and lies 0.5 Å off the site.", "The defect's own relaxation in HSE06 gained 0.07 eV at +3, 0.01 eV at +1, 0.02 eV at 0, 0.04 eV at −1, 0.16 eV at −2, 0.10 eV at −3, 0.07 eV at −4 and 0.09 eV at −5.", "The following capture's numbers are only for information, and aren't settled, since one of its two states isn't counted as stable. At a charge of −5 the defect can capture a hole from the valence-band top, which frees 2.94 eV. The atoms then move, by 3.8 amu^½ Å in mass-weighted distance, and give 0.79 eV to phonons, so the emission peaks at 2.16 eV. Of that relaxation, 0.30 eV is the correction for the cell's size, mostly for the ions' polarisation beyond it. The motion and its forces are only those within the cell. By the forces that set off that motion, the phonons' mean energy is 47 meV, and so the Huang–Rhys factor is 17. That makes the band 0.46 eV wide at half its height in the cold, and 0.53 eV at 300 K. The two states' parabolas cross 1.5 eV up, which is the classical barrier to capture without light. Any error in HSE06's gap passes into these energies. This capture is at the level (−4/−5), 2.94 eV above the valence-band top and 0.98 eV below the conduction-band bottom. That isn't among the levels above, since the state at a charge of −4 misses being stable by 0.32 eV where it comes nearest. In that state, with one unpaired electron and 51% of the atoms' spin on one Bi, it has 11 O at 2.89 to 3.48 Å, 4 Zr at 3.09 to 3.21 Å and 1 Pb at 3.23 Å, where Pb had 8 O at 2.45 to 3.05 Å, and lies 1.0 Å off the site, and one O atom has moved 1.0 Å away from the defect's site.", "At a charge of −4 and −5 at least one starting structure didn't settle, or moved atoms too far out for this cell, and is left out. Spin–orbit coupling is left out, and could move a level in the 6p shell of Bi by half an eV or more, though hardly one in its 6s shell. At a charge of −4 the search's last stage found a form 0.2 eV lower in PBEsol. It isn't counted, since it moved atoms too far out for this cell, may have distorted the crystal as a whole, or didn't settle in r²SCAN, so such a state isn't ruled out, and the energy and levels at that charge may be off by as much. That near the valence-band top, and at so high a charge, (+3/+1) may not lie in the gap at all, given the error of the correction for the cell's size. At a charge of −5 the correction for the cell's size is 0.5 eV. It takes the charge as a point, and hasn't been tested here at so high a charge, so what rests on that state is less sure than usual. The search stops at a charge of −5, though the defect may have room for more electrons. So a level may be missing where the Fermi level is high.", "The levels on the other site are only for information, and are from r²SCAN's energies in the first supercell, counted from HSE06's valence-band top. On Pb1 it costs 0.04 eV more in mid-gap, and has (+1/0) at 3.15 eV; (0/−5) at 3.18 eV.", "In the study in r²SCAN, the last hole at a charge of +3 is bound hardly more deeply, if at all, than one that traps itself in the perfect crystal, which gains perhaps 0.29 eV with its self-interaction avoided. So it may belong or pass to the host, and that charge may not be stable. In such a compound of Pb, HSE06's gap may be too wide as well as too narrow, and the levels' depths err with it.", "Only the nearest neighbours are listed, so longer bonds may be left out."], "on DD-RSH-CAM": ["Our DFT code then relaxed the perfect cell and nine of the defect's structures in DD-RSH-CAM, on the same lattice. The perfect cell's atoms moved by up to 0.17 Å, which gained 0.35 eV, and the defect's structures were given the same moves beforehand. The valence-band top and the gap of 4.42 eV are DD-RSH-CAM's by our DFT code for the crystal's own cell, whose atoms were relaxed likewise, but on a k-mesh and with its symmetry kept. That widened the gap by 0.08 eV. DD-RSH-CAM's share of exact exchange falls from 100% at short range to 18% at long range, which is the inverse of the crystal's electronic permittivity, and is half way between at 0.4 Å. Where a band edge is made of d levels whose shell isn't full, DD-RSH-CAM's gap can be far too wide: by 1 to 3 eV in the monoxides from MnO to NiO (Liu et al., 2020, J. Phys.: Condens. Matter 32, 015502). In our tests it is 0.7 eV too wide in TiO₂, whose shell is empty, and in LiCoO₂, whose cobalt has no moment, it is 6.5 eV where HSE06 gives 4.2.", "At each structure's end our DFT code searched for a lower electronic state, with the net spin free. The atoms were held in that search, so it can miss a state that is lower only once they have moved. For the states that count it found none more than 0.03 eV lower.", "With r²SCAN, VASP also relaxed the states that are stable or nearly so in a larger supercell, of 160 atoms whose images lie 14.4 Å apart, and corrected them likewise. That changed their energies by +0.10 eV at +3, −0.02 eV at +1, +0.09 eV at 0, +0.12 eV at −1, +0.16 eV at −2, +0.24 eV at −3, +0.17 eV at −4 and +0.24 eV at −5. DD-RSH-CAM wasn't run in that cell, and its energies at those charges are given the same changes. Any other charge takes the change of the nearest one that was repeated without a trapped carrier. Where its own electron is spread and not trapped, that state takes the change of the one without it.", "Its levels in DD-RSH-CAM aren't settled, since not every run finished soundly.", "Counting from the valence-band top, the study from r²SCAN's energies, in HSE06's gap of 3.9 eV, has (+3/+1) at 0.30 eV; (+1/−5) at 3.24 eV. That puts (+3/+1) 3.55 eV and (+1/−5) 0.61 eV below HSE06's conduction-band bottom. Not all of that study's levels are settled.", "These further numbers aren't settled. States at a charge of −4 and −5 aren't counted, since in the hybrid even the atoms far from the defect moved a long way. If they are counted, then by DD-RSH-CAM's own states, at +3, +1, 0, −1, −2, −3, −4 and −5, (+3/+1) lies 0.56 eV above the valence-band top, (+1/−3) lies 0.89 eV below the conduction-band bottom, (−3/−5) lies 0.65 eV below the conduction-band bottom, the metastable (+1/0) lies 0.35 eV below the conduction-band bottom and the uncounted state at a charge of −4 misses being stable by 0.48 eV."]}, "run_times": ["HSE06 single point, with a search for lower states, in our DFT code (80 atoms): 17 s on one H100.", "HSE06 relaxation, with a search for lower states, in our DFT code (80 atoms): 17 s on one H200.", "HSE06 band edges of the host in our DFT code (40 atoms): 43 s on 16 vCPUs (AMD EPYC).", "HSE06 relaxation of the host's own cell in our DFT code (40 atoms): 519 s on 8 vCPUs (Intel Xeon).", "HSE06 band edges of the host in our DFT code (40 atoms): 272 s on 8 vCPUs (Intel Xeon).", "HSE06 relaxation, with a search for lower states, in our DFT code, 10 runs (80 atoms): 1,342 to 3,021 s each on 8 vCPUs (AMD EPYC, Intel Xeon).", "DD-RSH-CAM single point, with a search for lower states, in our DFT code (80 atoms): 790 s on 8 vCPUs (AMD EPYC).", "DD-RSH-CAM relaxation, with a search for lower states, in our DFT code, 11 runs (80 atoms): 965 to 10,746 s each on 8 vCPUs (AMD EPYC, Intel Xeon).", "DD-RSH-CAM band edges of the host in our DFT code (40 atoms): 105 s on 16 vCPUs (AMD EPYC).", "DD-RSH-CAM relaxation of the host's own cell in our DFT code (40 atoms): 431 s on 8 vCPUs (AMD EPYC).", "DD-RSH-CAM band edges of the host in our DFT code (40 atoms): 444 s on 8 vCPUs (Intel Xeon).", "HSE06 single point, with a search for lower states, in our DFT code (80 atoms): 1,074 s on 8 vCPUs (AMD EPYC).", "HSE06 single point of a reference in our DFT code, 2 runs (1 to 2 atoms): 18 to 30 s each on 8 vCPUs (AMD EPYC).", "r²SCAN single point, with a search for lower states, in our DFT code, 4 runs (80 atoms): 80 to 229 s each on 8 vCPUs (AMD EPYC, Intel Xeon).", "r²SCAN single point of a reference in our DFT code, 2 runs (1 to 2 atoms): 4 to 5 s each on 8 vCPUs (AMD EPYC)."]}